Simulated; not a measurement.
{"formula": "Cs2AmF6", "space_group": "P-3m1", "property": "relaxed structure and formation energy", "method": {"name": "r²SCAN", "program": "dft", "known_error": "On compounds of Pa to Cm in our tests, with or without rVV10, it missed over 50 measured formation enthalpies by 0.07 to 0.08 eV per atom and 147 volumes by 2.2% on average."}, "notes": ["DFT took every step of the relaxation. No distortion of lower symmetry was looked for, except any that an order of spins or orbitals brings, so the crystal may be unstable against one.", "The values with spin–orbit coupling rest on a further run, with no atom moved and the spins started along c. All the others leave it out. With Pa to Cm we haven't tested the coupling's effect on the formation energy against measurement, and it can differ much between functionals and between programs.", "The hull is built from a list of measured and predicted phases of these elements, in the same method. Most of those were relaxed by a learned potential and then loosely by DFT, which in a few left the potential's cell as it was.", "In our tests the cohesive energies of Th to Cm missed by up to 1 eV per atom.", "The density takes Am's mass number as 243.", "The formation energy is relative to bcc Cs, distorted double hcp Am (antiferromagnetic in r²SCAN, unlike the real metal) and F₂ molecules.", "Rough estimates, from structures that learned potentials relaxed, put some other structures of this formula higher, and DFT didn't calculate them.", "Nearly all the compounds of Am from which the hull is built are copies of like elements' compounds, so a missing competing phase is likelier than usual.", "A partly filled 5f shell has several states in r²SCAN, and a calculation can end in one that is up to 0.1 eV per atom above the lowest, with another gap and another ranking of the magnetic orders. In our tests against measurement, r²SCAN bound trivalent americium too weakly, by about 0.8 eV for each Am atom, and tetravalent by 0.4. So it can make americium divalent where it really isn't.", "The moments on americium are the spins alone, without the orbital moment, which opposes the spin and is usually as large or larger. The real moments on americium, and their order, may be quite different, or they may vanish.", "Americium has no stable isotope, so this crystal is radioactive.", "r²SCAN can choose the wrong magnetic order, or give one to a crystal that really has none."], "caution": "Some of these results are doubtful; see the notes after them.", "values": {"formation_energy_eV_per_atom": -3.379, "energy_above_hull_meV_per_atom": 0, "cohesive_energy_eV_per_atom": 4.37, "band_gap_eV": 1.27, "gap_is_direct": false, "least_direct_gap_eV": 1.31, "density_g_per_cm3": 5.58, "volume_Å3_per_atom": 20.6, "magnetic_order": "ferromagnetic", "kind_of_order_is_decided_in_this_method": false, "net_moment_μB_per_formula_unit": 5.0, "formation_energy_with_spin_orbit_eV_per_atom": -3.428, "band_gap_with_spin_orbit_eV": 1.23, "dimensions_of_bonding": 3, "is_polar": false, "nearest_neighbours_Å": {"Am–F": 2.15, "Cs–F": 3.06}, "neighbours": {"Cs": "12 F (3 at 3.06, 3 at 3.24 and 6 at 3.32 Å) [CsF₁₂ anticuboctahedron]", "Am": "6 F at 2.15 Å [AmF₆ octahedron, angles 85 to 95°]", "F": "1 Am at 2.15 Å and 4 Cs (1 at 3.06, 1 at 3.24 and 2 at 3.32 Å)"}, "lowest_mixture_of_other_formulas": [{"formula": "Cs3AmF7", "space_group": "Cm", "share_of_atoms": 0.611, "formation_energy_eV_per_atom": -3.292, "structure_is_by_analogy": true}, {"formula": "CsAmF5", "space_group": "P2_1/c", "share_of_atoms": 0.389, "formation_energy_eV_per_atom": -3.473, "structure_is_by_analogy": true}], "energy_above_that_mixture_meV_per_atom": -17}, "structure": {"cell": {"a": 6.613, "c": 4.894}, "sites": [["Cs", "2d", "1/3", "2/3", 0.2941], ["Am", "1a", 0, 0, 0], ["F", "6i", 0.1602, 0.8398, 0.7713]], "relaxed_in": "r²SCAN", "before_relaxation": {"source": "a guess, made by putting other elements into another crystal's structure, with its cell estimated from like compounds, by learned potentials and a fit to DFT's volumes", "left_out_as_compressed": true, "compared_with": "the relaxed cell, which is over 3% larger"}}, "notes_on_the_results": {"notes": ["The lowest orders that were compared lie within 1 meV per magnetic atom of each other, so in this method the crystal would order only below about 10 K, if at all, unless other pairs of spins couple more strongly.", "The relaxed crystal is itself among the listed phases, one built by analogy with a form of Cs₂PuF₆.", "The magnetic order is undecided, since the lowest states are too close to rank with confidence.", "A distortion to a lower symmetry strains the crystal by up to 1.4% and shifts atoms by up to 0.06 Å, which is averaged out in the structure that is given. Before that averaging, Am has 6 F (4 at 2.13 and 2 at 2.19 Å).", "The band gap is indirect, from A to M. Both edges of the gap belong to the majority spin. The least direct gap within one spin lies at a point near k = (0.19, 0.19, 0). r²SCAN puts the filled 5f levels of americium too high and the empty ones too low, so the real gap may be much wider than r²SCAN's, as it was by 1.5 to 2 eV in our tests of three dioxides. Here k is in the reciprocal axes of the conventional cell."]}, "run_times": {"relaxation_and_ground_state": ["r²SCAN single point, 13 runs (9 atoms, spin-polarised): from 16 s (80 k-points) to 55 s (144 k-points, light settings) on 4 vCPUs (Intel Xeon), summing to 8.1 min.", "r²SCAN single point, 13 runs (spin-polarised): from 9 s (18 atoms, 100 k-points, light settings) to 5.6 min (36 atoms, 72 k-points) on 16 vCPUs (Intel Xeon), summing to 13 min.", "r²SCAN relaxation, 3 runs (spin-polarised): from 69 s (9 atoms, 252 k-points, 10 steps) to 2.1 min (9 atoms, 48 k-points, 10 steps) on 16 vCPUs (Intel Xeon), summing to 4.6 min.", "r²SCAN relaxation (36 atoms, 18 k-points, spin-polarised, 7 steps): 19 min on 32 vCPUs (Intel Xeon).", "r²SCAN relaxation, with its SCF unconverged (36 atoms, 18 k-points, spin-polarised): 6.3 min on 16 vCPUs (Intel Xeon).", "r²SCAN single point with band energies, 2 runs (9 atoms, 192 k-points, spin-polarised): 54 s (bands at 112 k-points) and 55 s (bands at 50 k-points) on 16 vCPUs (Intel Xeon).", "r²SCAN single point with band energies (9 atoms, 32 k-points, bands at 15 k-points, spin-polarised): 34 s on 4 vCPUs (Intel Xeon).", "r²SCAN+SOC single point with band energies (9 atoms, 32 k-points, bands at 15 k-points): 53 s on 16 vCPUs (Intel Xeon).", "Together these used 18 vCPU-hours."]}}